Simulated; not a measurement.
{"formula": "SbP2O7", "space_group": "Pna2_1", "property": "effective masses", "method": {"name": "r²SCAN without spin–orbit coupling or phonons, as the bare bands' conductivity masses, averaged over each edge's carriers at 300 K", "program": "The DFT code and BoltzTraP2 26.3.1", "known_error": "We have no test on bands as narrow as its holes', whose masses depend strongly on the functional, and whose real carriers often hop as small polarons, while in our tests the electrons' masses of 12 semiconductors were 8% off HSE06's."}, "notes": ["A carrier's mass is the harmonic mean over directions.", "The distance to the next band is the least at one k-point, among the states within 0.1 eV of the edge.", "A density-of-states mass gives the effective density of states at 300 K, and can lie under the conductivity mass where a band isn't parabolic.", "Coordinates of k are in the reciprocal axes of the conventional cell.", "The remaining notes are on the crystal's structure and ground state.", "The gap in r²SCAN is typically 20 to 30% too narrow, by our tests."], "structure": {"cell": {"a": 8.029, "b": 16.246, "c": 8.063}, "sites": [["Sb", "4a", 0.0167, 0.1317, 0], ["Sb", "4a", 0.018, 0.3786, 0.4718], ["P", "4a", 0.0729, 0.5706, 0.3545], ["P", "4a", 0.1078, 0.8121, 0.0995], ["P", "4a", 0.1117, 0.3266, 0.0913], ["P", "4a", 0.1235, 0.0951, 0.3736], ["O", "4a", 0.0069, 0.3271, 0.252], ["O", "4a", 0.0249, 0.0214, 0.3322], ["O", "4a", 0.0332, 0.427, 0.6943], ["O", "4a", 0.0514, 0.1422, 0.5355], ["O", "4a", 0.0588, 0.4091, -0.0032], ["O", "4a", 0.0596, 0.2562, 0.98], ["O", "4a", 0.0771, 0.7196, 0.0742], ["O", "4a", 0.1208, 0.4799, 0.3857], ["O", "4a", 0.1345, 0.8332, 0.2773], ["O", "4a", 0.1384, 0.1593, 0.2373], ["O", "4a", 0.1997, 0.5715, 0.9409], ["O", "4a", 0.2057, 0.834, 0.6277], ["O", "4a", 0.2182, 0.6267, 0.3592], ["O", "4a", 0.245, 0.3357, 0.4876]], "relaxed_in": "r²SCAN", "starting_structure": "a calculated one from the Materials Project"}, "values": {"electron_mass_mₑ": 1.6, "electron_masses_by_direction_mₑ": {"along a": 1.4, "along b": 1.4, "along c": 2.1}, "electron_density_of_states_mass_mₑ": 1.5, "effective_density_of_conduction_states_at_300_K_per_cm3": 4.7e+19, "conduction_bottom_at": "Γ", "distance_to_the_next_conduction_band_eV": 0.01, "hole_mass_mₑ": 11, "hole_masses_by_direction_mₑ": {"along c": 7.4, "along a": 13, "along b": 19}, "hole_density_of_states_mass_mₑ": 9.7, "effective_density_of_valence_states_at_300_K_per_cm3": 7.6e+20, "valence_top_at": "near k = (0.36, 0, 0)", "distance_to_the_next_valence_band_eV": 0.0}, "ground_state": {"method": "r²SCAN", "program": "dft", "energy_above_hull_meV_per_atom": 0, "magnetic_order": "none"}, "run_times": {"this_property": ["r²SCAN single point with band energies, 7 runs (80 atoms, 8 k-points): from 12 s (bands at 1 k-point) to 11 min (bands at 320 k-points) on 16 vCPUs (AMD EPYC), summing to 30 min.", "BoltzTraP2, band interpolation and Boltzmann transport (80 atoms, 8 bands, 262 irreducible k-points): 5 s on 4 vCPUs (AMD EPYC).", "Together these used 8.1 vCPU-hours."]}}